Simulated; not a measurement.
{"formula": "Ta2Mo2O11", "space_group": "R-3m", "property": "relaxed structure and formation energy", "method": {"name": "r²SCAN+rVV10", "program": "dft", "known_error": "On layered crystals in our tests, it missed measured formation enthalpies by 0.08 eV per atom and volumes by 1.9% on average. Its competing phases and elements may have used one too. Put on one zero, their energies agreed within 0.13 meV per atom in nine of ten, but about one magnetic run in fifty ended in another state."}, "notes": ["A learned potential took the relaxation's first steps, and DFT finished it. No distortion of lower symmetry was looked for, except any that an order of spins or orbitals brings, so the crystal may be unstable against one.", "The values with spin–orbit coupling rest on a further run, with no atom moved. All the others leave it out.", "The hull is built from a list of measured and predicted phases of these elements, in the same method. Most of those were relaxed by a learned potential and then loosely by DFT, which in a few left the potential's cell as it was.", "In our tests the cohesive energies of 22 transition metals missed by 0.4 eV per atom on average, and a compound carries its elements' errors in proportion.", "A label such as O1 counts that element's sites, in the structure's order.", "The formation energy is relative to bcc Ta, bcc Mo and O₂ molecules.", "Our list of phases has no other structure of this formula, so none was compared.", "In a wide-gap oxide of Ti, V, Nb, Ta, Mo or W, the gap in r²SCAN+rVV10 is typically 0 to 15% below the measured edge of absorption, by our tests.", "With spin–orbit coupling a gap in r²SCAN+rVV10 is usually too narrow, so it needn't be nearer the real one than the gap without."], "structure": {"cell": {"a": 5.639, "c": 24.921}, "sites": [["Ta", "6c", 0, 0, 0.127], ["Mo", "6c", 0, 0, 0.3842], ["O", "6c", 0, 0, 0.3159], ["O", "9d", 0.5, 0, 0.5], ["O", "18h", 0.1615, 0.8385, 0.0751]], "relaxed_in": "r²SCAN+rVV10", "before_relaxation": {"source": "a calculated one from the Materials Project", "space_group": "R-3m", "cell": {"a": 5.649, "c": 25.699}, "sites": [["Ta", "6c", 0, 0, 0.1279], ["Mo", "6c", 0, 0, 0.3872], ["O", "6c", 0, 0, 0.3212], ["O", "9d", 0.5, 0, 0.5], ["O", "18h", 0.162, 0.838, 0.0777]]}}, "values": {"formation_energy_eV_per_atom": -2.561, "energy_above_hull_meV_per_atom": 16, "cohesive_energy_eV_per_atom": 6.56, "band_gap_eV": 3.1, "gap_is_direct": true, "least_direct_gap_eV": 3.1, "density_g_per_cm3": 5.3, "volume_Å3_per_atom": 15.25, "magnetic_order": "none", "formation_energy_with_spin_orbit_eV_per_atom": -2.559, "band_gap_with_spin_orbit_eV": 2.98, "least_direct_gap_with_spin_orbit_eV": 2.98, "dimensions_of_bonding": 2, "is_polar": false, "nearest_neighbours_Å": {"Mo–O": 1.7, "Ta–O": 1.91}, "neighbours": {"Ta": "6 O (3 at 1.91 and 3 at 2.04 Å) [TaO₆ octahedron, angles 84 to 95°]", "Mo": "4 O (1 at 1.70 and 3 at 1.78 Å) [MoO₄ tetrahedron]", "O1": "1 Mo at 1.70 Å", "O2": "2 Ta at 1.91 Å (180° apart)", "O3": "1 Mo at 1.78 Å and 1 Ta at 2.04 Å (Mo–O–Ta 161°)"}, "shortest_distances_of_other_pairs_Å": {"Ta–Mo": 3.77, "Ta–Ta": 3.81}, "lowest_mixture_of_other_formulas": [{"formula": "MoO3", "space_group": "P2_1/c", "share_of_atoms": 0.533, "formation_energy_eV_per_atom": -2.093, "structure_is_from": "the Materials Project"}, {"formula": "Ta2O5", "space_group": "C2/c", "share_of_atoms": 0.467, "formation_energy_eV_per_atom": -3.132, "structure_is_by_analogy": true}], "energy_above_that_mixture_meV_per_atom": 16}, "notes_on_the_results": {"notes": ["Through its 6 O, Ta shares corners with 3 Ta (Ta–O–Ta 180°) and 3 Mo. Through its 4 O, Mo shares corners with 3 Ta.", "The strongest bonds, judged by their lengths, form layers, and the shortest contact between those is O–O at 3.17 Å.", "The MoO₃ in the mixture lies 22 meV per atom below a measured form, which is in space group Pnma (COD 9014987).", "No moments survive from a start with parallel spins.", "The band gap is direct, at Γ. The valence bands are as high at the zone-boundary point k = (0, 0, 1.5), to within 0.01 eV. Here k is in the reciprocal axes of the conventional cell."]}, "run_times": {"relaxation_and_ground_state": ["r²SCAN+rVV10 single point, 2 runs (15 atoms): 7 s (36 k-points) and 10 s (49 k-points, spin-polarised) on 4 vCPUs (AMD EPYC).", "r²SCAN+rVV10 relaxation (15 atoms, 49 k-points, 8 steps): 16 s on 4 vCPUs (AMD EPYC).", "r²SCAN+rVV10 relaxation (15 atoms, 196 k-points, 2 steps): 6 s on 16 vCPUs (AMD EPYC).", "r²SCAN+rVV10 single point with band energies, 2 runs (15 atoms, 49 k-points): 6 s (bands at 7 k-points) and 10 s (bands at 35 k-points) on 4 vCPUs (AMD EPYC).", "r²SCAN+rVV10+SOC single point with band energies, 2 runs (15 atoms, 36 k-points): 8 s (bands at 10 k-points) and 10 s (with a search for the band edges over many further k-points) on 16 vCPUs (AMD EPYC).", "Together these used 9.7 vCPU-minutes."]}}